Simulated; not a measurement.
{"formula": "TaNbVMo", "space_group": "Imm2", "property": "magnetic ground state among collinear orders", "method": {"name": "r²SCAN", "program": "dft", "known_error": "On metals of V to Ni other than oxides and halides in our tests, it told rightly whether a magnet has a net moment or is an antiferromagnet in 82 of 96, made strong magnets' net moments 14% too large on average, and gave moments to 13 of 22 that have no magnetic order. Its competing phases and elements may have used any of our builds. Put on one zero, their energies agreed within 0.13 meV per atom in nine of ten, but about one magnetic run in fifty ended in another state."}, "notes": ["The moments are spins alone, and a site's is that within a sphere whose radius is about 0.4 of its atom's shortest bond.", "The values with spin–orbit coupling rest on a further run, with no atom moved and the spins started along c. All the others leave it out.", "Moments that are too large can reverse the polarisation's sign, as they do in iron.", "In our tests r²SCAN made most magnetic metals' net moments too large, a few by over half. A weak moment can be several times too large, and even a large one may not be real."], "caution": "Some of these results are doubtful; see the notes after them.", "structure": {"cell": {"a": 3.18, "b": 4.504, "c": 9.092}, "sites": [["Ta", "2a", 0, 0, 0], ["Nb", "2b", 0, 0.5, 0.2374], ["V", "2b", 0, 0.5, 0.7596], ["Mo", "2a", 0, 0, 0.4935]], "relaxed_in": "r²SCAN", "starting_structure": "a calculated one from the Alexandria database"}, "values": {"magnetic_order": "ferromagnetic", "kind_of_order_is_decided_in_this_method": false, "net_moment_μB_per_formula_unit": 0.55, "magnetisation_T": 0.098, "site_moments_μB": {"V": 0.55, "Mo": -0.05}, "spin_polarisation_at_fermi_level_percent": -13, "with_spin_orbit": {"sizes_of_spin_moments_μB": {"V": 0.54}, "net_spin_moment_μB_per_formula_unit": 0.54}, "without_it_on_the_same_k_points": {"sizes_of_spin_moments_μB": {"V": 0.55}, "net_spin_moment_μB_per_formula_unit": 0.55}, "list_of_orders": [{"order": "spins opposed in all of the V–V pairs at 3.17 Å, none at 4.51 Å and half at 5.32 Å (0.4 μB on V)", "energy_meV_per_magnetic_atom": -0.4}, {"order": "spins opposed in none of the V–V pairs at 3.17 Å, none at 4.51 Å and all at 5.32 Å (0.2 μB on V)", "energy_meV_per_magnetic_atom": -0.1}, {"order": "parallel spins", "energy_meV_per_magnetic_atom": 0}, {"order": "no moments", "energy_meV_per_magnetic_atom": 0.2}]}, "ground_state": {"method": "r²SCAN", "program": "dft", "energy_above_hull_meV_per_atom": 77}, "notes_on_the_results": {"notes": ["By their coarse meshes of k-points, the list's energies can be several meV off.", "The polarisation is averaged over about 0.1 eV, and is negative since it favours the minority spin.", "The magnetic order is undecided, since the lowest states are too close to rank with confidence. One of them has opposed spins and no net moment, and the values are for another. DFT often gives a metal weak moments that the real one lacks, so this one's may not be real.", "This is the lowest state found from nine collinear starts. The list's distances and energies, per V, are from rougher runs with fewer k-points, on the structure relaxed from parallel spins. The differences below zero are too small for those runs to tell, and the lowest had no final run. The list leaves out further states, from +0.3 up."]}}